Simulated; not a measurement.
{"formula": "YS", "space_group": "Fm-3m", "property": "the elastic constants, and the bulk, shear and Young's moduli, in HSE06", "method": {"name": "small strains in HSE06, starting from the crystal as relaxed in HSE06", "program": "dft", "run_in": "HSE06", "as_run": ["The DFT code strained the relaxed crystal in HSE06. Its stresses are corrected for a coarse k-mesh by runs of r²SCAN. r²SCAN has next to no gap there, so that correction is rough."], "in_general": "The crystal is relaxed in HSE06, with D3 dispersion if its ground state is in HSE06+D3 or has layers, chains or molecules, and strained slightly along each independent direction, in its magnetic order. Each cell's atoms are relaxed on a coarse k-mesh, and r²SCAN's change of stress on a fine one corrects for that, except in magnetic, correlated or nearly gapless insulators. The moduli are Hill's means at 0 K. The DFT code relaxes the crystal and each strained cell's atoms, and gives the stresses. Our own scripts combine them and fit the constants."}, "caution": "Some of these results are doubtful; see the notes after them.", "structure": {"cell": {"a": 5.504}, "sites": [["Y", "4a", 0, 0, 0], ["S", "4b", 0.5, 0.5, 0.5]], "relaxed_in": "HSE06", "starting_structure": "a measured one from the Crystallography Open Database"}, "values": {"bulk_modulus_in_HSE06_in_GPa": 101, "shear_modulus_in_HSE06_in_GPa": 47, "Young's_modulus_in_HSE06_in_GPa": 123}, "notes_on_the_results": {"notes": ["The DFT code strained the relaxed crystal in HSE06. Its stresses are corrected for a coarse k-mesh by runs of r²SCAN. r²SCAN has next to no gap there, so that correction is rough.", "Elastic constants in GPa (atoms relaxed under strains of about 2%): C₁₁ = 243, C₁₂ = 30.0, C₄₄ = 25.6.", "A polycrystal, by Hill's mean: bulk modulus 101 GPa, shear modulus 47.4 GPa, Young's modulus 123 GPa, Poisson's ratio 0.30. The crystal is so anisotropic that the mean is only a rough guide, since Reuss's and Voigt's bounds put the shear modulus between 36.8 and 58.1 GPa.", "With 1,331 k-points on the coarse mesh in place of 1,024, the bulk and shear moduli are 101 and 48.4 GPa, and single strains' stiffnesses move by up to 3%.", "Held at the hybrid's lattice and not its own, and with its atoms relaxed, r²SCAN gives a bulk modulus of 105 GPa and a shear modulus of 49.7 GPa."], "on_the_method": {"caveats": ["With 1,331 k-points on the coarse mesh in place of 1,024, the bulk and shear moduli are 101 and 48.4 GPa, and single strains' stiffnesses move by up to 3%."]}}, "run_times": {"this_calculation": ["r²SCAN relaxation in a fixed cell for the elastic constants (2 atoms, 21×21×21 k-mesh, 1 step): 7 s on 4 vCPUs (AMD EPYC).", "r²SCAN relaxation in a fixed cell for the elastic constants, 2 runs (2 atoms, 21×21×21 k-mesh, 1 step): 6 to 8 s each on 16 vCPUs.", "HSE06 relaxation in a fixed cell for the elastic constants, 2 runs (2 atoms, 1,024 k-points, 1 step): 24 to 39 s each on 16 vCPUs (AMD EPYC).", "r²SCAN single point for the elastic constants, 6 runs (2 atoms): from 2 s (11×11×11 k-mesh) to 14 s (21×21×21 k-mesh) on 4 vCPUs (AMD EPYC), summing to 36 s.", "HSE06 single point for the elastic constants, 2 runs (2 atoms, 11×11×11 k-mesh): 29 to 39 s each on 16 vCPUs.", "Together these used 42 vCPU-minutes."]}}